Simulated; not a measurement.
{"formula": "Cu1.5Ag1.5PSe4", "space_group": "Pmn2_1", "property": "random alloy", "of": {"alloy": "(Cu1-xAgx)3PSe4", "x": 0.5}, "method": {"name": "r²SCAN on a special quasirandom cell of 96 atoms, at 0 K and without the entropy of mixing; the gap is HSE06's without spin–orbit coupling, self-consistent on one k-point, plus what a dense mesh adds in the end members, and with degenerate band edges averaged", "program": "The DFT code, and icet 4.0 for the arrangement", "known_error": "In our tests on 80 compounds of Cu or Ag, HSE06 missed the measured gap by 0.35 eV on average, and was usually too narrow."}, "notes": ["A point with no name holds a band edge of an end member, and in the alloy may lie on a valley's slope.", "The gap with spin–orbit coupling is HSE06's, less the 0.02 eV that the coupling takes from the end members' gaps in r²SCAN, in proportion.", "The distances are means over each shared site's 4 nearest atoms.", "Cu is spread evenly over 2 kinds of site, though real atoms may prefer one.", "The formation energy is relative to fcc Ag, fcc Cu, black P (measured enthalpies usually start from red P or else from white P, which lies higher) and trigonal Se.", "Coordinates of k are in the reciprocal axes of the conventional cell."], "structure": {"cell": {"a": 7.904, "b": 6.903, "c": 6.6}, "sites": [[{"Cu": 0.5, "Ag": 0.5}, "2a", 0, 0.1468, 0], [{"Cu": 0.5, "Ag": 0.5}, "4b", 0.2392, 0.3141, 0.4704], ["P", "2a", 0, 0.8204, 0.4865], ["Se", "2a", 0, 0.1212, 0.6138], ["Se", "2a", 0, 0.8109, 0.1459], ["Se", "4b", 0.2339, 0.6624, 0.5956]], "relaxed_in": "r²SCAN", "starting_structure": "one between the relaxed Cu3PSe4 and Ag3PSe4, both begun in the structure of Cu3PSe4, which is a measured one from the Crystallography Open Database"}, "values": {"band_gap_eV": 1.16, "band_gap_with_spin_orbit_eV": 1.14, "gap_type": "direct", "valence_top_at": "Γ", "conduction_bottom_at": "Γ", "gaps_to_the_conduction_edge_at_other_points_eV": {"near k = (0, 0, 0.37)": 1.45}, "bowing_at_this_x_eV": null, "end_members_gaps_in_this_structure_eV": {"Cu3PSe4": 1.07}, "mixing_energy_meV_per_atom": 16.9, "interaction_parameter_eV_per_shared_site": 0.18, "formation_energy_eV_per_atom": -0.167, "density_g_per_cm3": 5.57, "volume_Å3_per_atom": 22.5, "volume_above_vegards_law_percent": 0.8, "mean_nearest_neighbour_distances_Å": {"Cu–Se": 2.43, "Ag–Se": 2.64}}, "ground_state": {"method": "r²SCAN", "program": "dft", "energy_above_hull_meV_per_atom": 21}, "notes_on_the_results": {"notes": ["The bowing has no value, since the end members' structures differ too much. Taken as they stand, the gaps would give 0.58 eV.", "That figure is of the gap at Γ, which is 1.07 eV in Cu3PSe4 and 1.54 in Ag3PSe4.", "In the form that it relaxes to, Ag3PSe4 has a gap of 1.41 eV.", "Ag3PSe4 keeps this space group, but differs much from Cu3PSe4 in its atoms' places or its cell's shape, and the mixing energy and Vegard's law are taken from that form.", "Among measured and predicted phases the hull is of Ag2PSe3 (P2_12_12_1), Cu3PSe4 (Pmn2_1) and CuSe (P-3m1), and lies 4 meV per atom below those end members.", "The structure is the supercell's average, in Cu3PSe4's symmetry, and the atoms lie up to 0.36 Å from its sites. A learned potential took the relaxation's first steps, and DFT finished it."]}, "run_times": {"this_property": ["r²SCAN single point, 5 runs (16 atoms): from 9 s (36 k-points, light settings) to 77 s (120 k-points) on 4 vCPUs (AMD EPYC), summing to 3.2 min.", "r²SCAN relaxation (16 atoms, 72 k-points, 5 steps): 11 s on 16 vCPUs (AMD EPYC).", "r²SCAN single point with band energies (16 atoms, 72 k-points, bands at 95 k-points): 16 s on 16 vCPUs (AMD EPYC).", "r²SCAN single point with band energies (16 atoms, 72 k-points, bands at 4 k-points): 16 s on 4 vCPUs (AMD EPYC).", "The learned potential PET-MAD, first guess at the structure, which DFT may not use (16 atoms): 76 s on 4 vCPUs (AMD EPYC).", "r²SCAN single point, 7 runs (16 atoms): from 31 s (48 k-points) to 47 s (128 k-points) on 4 vCPUs (AMD EPYC), summing to 4.6 min.", "r²SCAN relaxation, 3 runs: from 19 s (16 atoms, 54 k-points, 6 steps) to 3.8 min (96 atoms, 2×2×2 k-mesh, 8 steps) on 16 vCPUs (AMD EPYC), summing to 4.6 min.", "r²SCAN single point with band energies, 2 runs: 30 s (16 atoms, 72 k-points, bands at 94 k-points) and 41 s (96 atoms, 1 k-point, bands at 3 k-points) on 16 vCPUs (AMD EPYC).", "r²SCAN single point with band energies, 3 runs (16 atoms): from 13 s (6 k-points, bands at 3 k-points) to 36 s (72 k-points, bands at 11 k-points) on 4 vCPUs (AMD EPYC), summing to 63 s.", "The learned potential PET-MAD, relaxations of the shaken end members, with the choice of their supercell (96 atoms): 75 s on 4 vCPUs (AMD EPYC).", "HSE06 single point with band energies, 4 runs (16 atoms, bands at 3 k-points): from 35 s (6 k-points) to 57 s (54 k-points) on 16 vCPUs (AMD EPYC), summing to 3.2 min.", "icet and the learned potential PET-MAD, search for a special quasirandom structure, and its relaxation to start DFT from (96 atoms): 1.8 min on 4 vCPUs (AMD EPYC).", "r²SCAN+SOC single point with band energies, 2 runs (16 atoms, 6 k-points, bands at 3 k-points): 42 to 47 s each on 4 vCPUs (AMD EPYC).", "HSE06 single point with unfolded bands (96 atoms, 1 k-point, bands at 3 k-points): 42 min on 32 vCPUs (AMD EPYC).", "Together these used 26 vCPU-hours.", "Its runs, timed or not, include those on its pure end members."]}}